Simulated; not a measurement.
{"formula": "Zr4Fe5Al", "space_group": "P4/mmm", "property": "Bader charges", "method": {"name": "r²SCAN, with Bader's analysis of the density", "program": "our DFT code", "known_error": "In our tests on over 100 crystals, our DFT code's and VASP's mean charges of an element differed by 0.01 e in the median, and by about 0.3 e at most, in perchlorates, where our DFT code's match a calculation with all the electrons."}, "notes": ["Sites are numbered by element in the order of the structure's list, and are given only where an element's atoms differ by 0.05 e or more.", "A Bader charge is not an oxidation state: in a salt it's usually smaller, and in an alloy it also counts how the atoms share the space.", "Our own script averages the atoms' charges, and gives any maximum of the density on a bond between two like atoms of a non-metal or metalloid to those atoms.", "Electrons between the atoms, as in an electride, count as an atom's unless the density has a maximum there.", "The remaining notes are on the crystal's structure and ground state.", "r²SCAN puts the magnetic metals Cr, Fe and Co too low in energy beside many of their compounds, so one that has been made can seem unstable, most of all where that element is among its competing phases.", "r²SCAN can give a metal moments that are too large, or that the real one lacks, and can choose the wrong order."], "structure": {"cell": {"a": 3.207, "c": 15.214}, "sites": [["Zr", "2g", 0, 0, 0.1033], ["Zr", "2g", 0, 0, 0.3096], ["Fe", "1c", 0.5, 0.5, 0], ["Fe", "2h", 0.5, 0.5, 0.2081], ["Fe", "2h", 0.5, 0.5, 0.422], ["Al", "1b", 0, 0, 0.5]], "relaxed_in": "r²SCAN", "starting_structure": "a guess, made by putting other elements into a known structure and scaling its cell"}, "values": {"mean_charges_e": {"Zr": 1.22, "Fe": -1.24, "Al": 1.29}, "charges_of_unlike_sites_e": {"Fe1": -1.24, "Fe2": -1.27, "Fe3": -1.2}, "mean_basin_volumes_Å3": {"Zr": 14.6, "Fe": 18.0, "Al": 8.5}}, "ground_state": {"method": "r²SCAN", "program": "our DFT code", "energy_above_hull_meV_per_atom": 203, "magnetic_order": "ferrimagnetic"}, "run_times": {"this_property": ["Our DFT code, r²SCAN single point with Bader charges (10 atoms, 576 k-points, spin-polarised): 33 s on 16 vCPUs (Intel Xeon)."]}}